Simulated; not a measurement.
{"formula": "La2MgAg3", "space_group": "P-3m1", "property": "electric field gradients and quadrupole couplings", "method": {"name": "r²SCAN", "program": "dft", "known_error": "In our tests on 74 crystals, 83 quadrupole couplings of various elements lay typically 10% from the measured ones, and within 25% four times in five, though small ones can be far off."}, "caution": "Some of these results are doubtful; see the notes after them.", "values": {"sites": null}, "structure": {"cell": {"a": 5.236, "c": 12.664}, "sites": [["La", "1a", 0, 0, 0], ["La", "1b", 0, 0, 0.5], ["La", "2d", "1/3", "2/3", 0.1814], ["Mg", "2d", "1/3", "2/3", 0.6611], ["Ag", "2c", 0, 0, 0.2526], ["Ag", "2d", "1/3", "2/3", 0.4304], ["Ag", "2d", "1/3", "2/3", 0.8948]], "relaxed_in": "r²SCAN", "starting_structure": "a calculated one from the Alexandria database"}, "ground_state": {"method": "r²SCAN", "program": "dft", "energy_above_hull_meV_per_atom": 42, "magnetic_order": "none"}, "notes_on_the_results": {"notes": ["The gradients are for atoms at rest. Vzz is the tensor's principal value of largest size, in 10²¹ V/m², and η its asymmetry. C_Q is the size of eQVzz/h, for ¹³⁹La, which has spin 7/2 and Q = +206 mb (Stone, IAEA, INDC(NDS)-0833, 2021). A site's number counts its element's sites in the structure's order. None is given as a value, since a gradient at La didn't settle.", "The gradient at La1 didn't settle, since its Vzz of about −0.07 changes by 0.05 on a coarser mesh of k-points.", "At La2, Vzz = +3.78 along c (towards a neighbouring Ag) and η = 0, so ¹³⁹La has C_Q = 18.8 MHz and its highest NQR line at 4.03 MHz.", "At La3, Vzz = +4.94 along c (towards a neighbouring Ag) and η = 0, so ¹³⁹La has C_Q = 24.6 MHz and its highest NQR line at 5.28 MHz.", "Vzz at other sites: Mg −0.50, Ag1 +3.68, Ag2 −0.16, Ag3 −5.02.", "At another element's site that isn't called unsure, a coarser mesh of k-points may change the gradient by up to a quarter, or by 0.04 × 10²¹ V/m² where it is small."]}, "run_times": {"this_property": ["r²SCAN single point with electric field gradients, 2 runs (12 atoms): 12 s (400 k-points) and 14 s (576 k-points) on 16 vCPUs (AMD EPYC)."]}}